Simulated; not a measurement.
{"formula": "Au8Al2Ge", "space_group": "C2/m", "property": "plasma frequency and Fermi velocity", "method": {"name": "r²SCAN", "program": "The DFT code and BoltzTraP2 26.3.1", "known_error": "In our tests on 28 metals, its plasma frequencies missed the measured ones by 13% in the median and were mostly too high, most of all in the magnets Fe and FeSn, at 1.7 and 2.6 times the measured."}, "notes": ["BoltzTraP2 interpolated the bands from 6959 irreducible k-points. The sums over the Fermi surface are at 300 K, without spin–orbit coupling. The plasma frequency is Drude's, unscreened. All electrons are taken to have one mean free path λ, which isn't calculated. Correlations that make electrons heavier are left out."], "values": {"plasma_frequency_eV": 5.29, "rms_fermi_velocity_1e5_m_per_s": 8.52, "resistivity_times_mean_free_path_1e-16_ohm_m2": 16.0, "lowest_plasma_frequency_eV": 4.93, "highest_plasma_frequency_eV": 5.71, "resistivity_times_mean_free_path_along_best_axis_1e-16_ohm_m2": 14.2, "resistivity_times_mean_free_path_along_worst_axis_1e-16_ohm_m2": 17.9}, "structure": {"cell": {"a": 14.933, "b": 3.996, "c": 6.577, "beta": 104.16}, "sites": [["Au", "4i", 0.0989, 0, 0.4792], ["Au", "4i", 0.1733, 0, 0.9439], ["Au", "4i", 0.3275, 0, 0.7347], ["Au", "4i", 0.4658, 0, 0.2552], ["Al", "4i", 0.2937, 0, 0.3224], ["Ge", "2a", 0, 0, 0]], "relaxed_in": "r²SCAN", "starting_structure": "a calculated one from the Alexandria database"}, "ground_state": {"method": "r²SCAN", "program": "dft", "energy_above_hull_meV_per_atom": 70, "magnetic_order": "none"}, "notes_on_the_results": {"notes": ["The plasma frequency is 5.71 eV along b, 5.18 at 9° from [101] and 4.93 at 21° from c, with a root mean square of 5.29. On their own k-mesh, these sums have 0.25 states per eV and atom at the Fermi level.", "The resistivity times λ is 14.2 × 10⁻¹⁶ Ω m² along b, 16.3 at 14° from [101] and 17.9 at 26° from c, with a harmonic mean of 16.0."]}, "run_times": {"this_property": ["r²SCAN single point with band energies, 18 runs (11 atoms, 240 k-points): from 13 s (bands at 121 k-points) to 36 s (bands at 861 k-points) on 16 vCPUs (AMD EPYC), summing to 7.8 min.", "BoltzTraP2, band interpolation and Boltzmann transport, 4 runs (11 atoms, 6 bands): from 9 s (121 irreducible k-points) to 32 s (2,430 irreducible k-points) on 4 vCPUs (AMD EPYC), summing to 61 s.", "BoltzTraP2, band interpolation and Boltzmann transport (11 atoms, 6 bands, 6,959 irreducible k-points): 2.3 min on 32 vCPUs (AMD EPYC).", "Together these used 3.4 vCPU-hours."]}}